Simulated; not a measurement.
{"formula": "AlAs", "crystal": "AlAs", "space_group": "F-43m", "property": "how much a point defect lowers the lattice thermal conductivity", "of": {"defect": "Be on Al's site", "site": "4a (0, 0, 0)", "charge": -1, "unpaired_electrons": 0, "guest's_distance_from_that_site_in_r²SCAN_Å": 0.0, "masses_amu": {"Be": 9.0, "Al": 27.0}, "1e20_per_cm3_as_percent_of_the_atoms": 0.23}, "series": ["Defects on Al's site in AlAs, at a charge of −1, as scatterers of heat", "Be on Al's site in AlAs, at each charge, as a scatterer of heat", "Be on Al's site in different crystals, at a charge of −1, as a scatterer of heat"], "method": {"programs": "VASP 6.6.1 for the forces, phono3py 4.13 for three-phonon scattering and the Boltzmann equation, FourPhonon 1.3 for four-phonon scattering, and our own scripts for the sum over the three lowest branches, isotope scattering (by Tamura's formula), relaxations, force constants and T-matrix", "steps": ["The defect's spin and starting structure were taken from a separate search of ours in VASP, among several structures. By that search's energies in r²SCAN, set against HSE06's band edges, this is its stable charge for Fermi levels from 0.09 to 2.09 eV above the valence-band top, in a gap of 2.09 eV.", "It was relaxed in r²SCAN in supercells of 64 and 216 sites, and from r²SCAN's structure in HSE06 and in PBEsol in 64, each at that method's own lattice constants, in a uniform background charge. Since one k-point can distort a defect in the small supercell, r²SCAN relaxed it there with 4 symmetric ones, and the force that one alone then leaves was taken out of the other two methods' relaxations. Its distances and stretching constants are given for the large supercell in r²SCAN, and for the small one in the other two.", "In each of those, force constants were calculated for the guest and its first neighbours, and for any far-moved or spin-bearing atoms and their neighbours, by moves of ±0.02 Å, with symmetry used for equivalent atoms. In r²SCAN's small supercell that was done for the nearest 17 atoms, out to about the second neighbours, and every method takes the outer ones' part from there. HSE06 and PBEsol take the change from the small supercell to the large one from r²SCAN. Further out, to about 11 Å, the change in the force constants comes from the defect's strain and the pure crystal's third-order constants.", "Each phonon's rate of scattering is the T-matrix's, which holds to all orders for one defect in an endless crystal (after Mingo and others, 2010). It's averaged over the defect's orientations, multiplied by the concentration, and added to the phonon's other rates. A rate that is given for a frequency is a weighted mean over the phonons within about 12% of it, each scaled to it as the fourth power (or within about 20% and as the square, for the pure crystal's). So near a sharp resonance it can be far from the rate at that very frequency. Mass and bonds interfere, so their separate parts don't add up to the whole. A resonance here is a frequency at which one scattering channel's phase shift rises through an odd multiple of π/2, where that channel scatters as strongly as it can. It may be sharp or very broad, and is counted only if the shift goes on by at least 0.1π before it falls back. The shifts are found with the crystal's spectrum smoothed over about 0.2% of its highest frequency, so a resonance that needs a sharper feature of that spectrum, such as a flat band's edge, isn't counted. In 200 tests on coarser grids of frequencies and wavevectors, 96% gave the same result within 3%. In the others the lowest resonance moved by up to 60%, or was found on only one grid.", "The pure crystal was relaxed in each method, at 0 K and with no thermal expansion. HSE06's was relaxed in r²SCAN with the hybrid's change in the forces and stress added, as found in a supercell of 64 atoms.", "Its harmonic force constants come from moving each atom by ±0.02 Å, in r²SCAN in a supercell of 216 atoms. HSE06's and PBEsol's are those, plus the method's own difference from r²SCAN in 64 atoms. Each supercell has one k-point, away from Γ, and a cutoff of 420 eV. The dipoles' long-range part has VASP's Born charges in PBEsol, and the electronic permittivity in r²SCAN from our DFT code. It's multiplied by 0.99 in HSE06 and 0.89 in PBEsol, as fitted to their distant force constants.", "Its third- and fourth-order constants were fitted to the forces in small, randomly shaken supercells, in r²SCAN and in PBEsol. HSE06 has no fit of its own. It takes r²SCAN's, with the third order multiplied by 1.01, the ratio of the two methods' cubic forces in one shaken supercell.", "The conductivity is the lattice's alone, with three-phonon, four-phonon and natural isotope scattering, and is a mean over directions unless one is named. Relaxation times were summed over a mesh of 29,791 wavevectors, except in the three lowest branches, which our own script summed over 6,000 distinct ones that crowd towards Γ. There the three- and four-phonon rates are interpolated, with the three-phonon ones near Γ calculated on meshes two and four times as fine. For longer waves than were calculated, both are taken to fall as the square of the frequency. What the full solution of the Boltzmann equation adds to the relaxation times' result was taken from a mesh of 9,261 wavevectors, and the tunnelling between branches was added."], "known_error": "This method missed our pass mark against measurements at 300 K. For 11 impurities that give few free carriers, r²SCAN's added thermal resistivity is typically off by a factor of 1.6, either way, where the mark was 1.5. The worst three are off by 2.5 to 3, and the conductivity itself typically by 22%. Of 21 pairs of their samples that differ clearly, 15 are in the right order. A twelfth impurity gave no result. It's much worse for dopants that give free carriers. For five in Si, 3C-SiC and GaN, the measured added resistivity is typically four times r²SCAN's, and can be far more, probably because the carriers' own scattering is left out. So these values aren't those of a crystal with that many free carriers. The change in the force constants is cut off beyond the nearest atoms, in every method alike. Against r²SCAN's own forces for a frozen sound wave, on ten dopants, that put the bonds' part of the scattering off by about 10% in the middle of the acoustic band, and by a typical factor of 1.5 (2.7 at worst) at the lowest frequencies tested, either way. Against published calculations of 12 defects, r²SCAN's added resistivity is within 40% for nine. For three shallow dopants it's about two to four times smaller than theirs, which we haven't explained."}, "results": {"r²SCAN": {"mean_conductivity_at_300_K_without_free_carriers_W_per_m_K": {"pure": 99.9, "1e17 per cm³": 99.9, "1e18 per cm³": 99.5, "1e19 per cm³": 96.2, "1e20 per cm³": 76.6, "1e21 per cm³": 39.9}, "defects_per_cm3_that_lower_it_by": {"a tenth": 3.1e+19, "half": 5.2e+20}, "with_1e20_defects_per_cm3": {"fall_at_300_K_percent": 23, "added_thermal_resistivity_at_300_K_m_K_per_kW": 3.0, "conductivity_at_300_K_with_part_of_the_scattering_W_per_m_K": {"the change of mass alone": 88.3, "the change of the bonds alone": 87.5}, "other_conductivities_W_per_m_K": {"at 200 K": {"pure": 173, "with_defects": 117}, "at 400 K": {"pure": 68.4, "with_defects": 56.3}, "at 600 K": {"pure": 39.9, "with_defects": 35.5}, "with boundaries that limit free paths to 20 nm, at 300 K": {"pure": 9.52, "with_defects": 8.63}, "with boundaries that limit free paths to 100 nm, at 300 K": {"pure": 27.6, "with_defects": 23.0}, "with boundaries that limit free paths to 1000 nm, at 300 K": {"pure": 68.7, "with_defects": 52.4}}, "below_which_half_of_the_heat_is_carried_by_relaxation_times_at_300_K": {"frequency_THz": {"pure": 2.5}, "free_path_nm": {"pure": 350}}, "mean_scattering_rates_of_phonons_at_300_K_per_ns": {"0.5 THz": {"by_the_defects": 0.0013, "by_their_mass_alone": 0.00089, "by_their_bonds_alone": 0.00037, "in_the_pure_crystal": 1.0}, "1 THz": {"by_the_defects": 0.026, "by_their_mass_alone": 0.015, "by_their_bonds_alone": 0.0099, "in_the_pure_crystal": 3.3}, "1.5 THz": {"by_the_defects": 0.18, "by_their_mass_alone": 0.088, "by_their_bonds_alone": 0.083, "in_the_pure_crystal": 4.8}, "2 THz": {"by_the_defects": 0.84, "by_their_mass_alone": 0.36, "by_their_bonds_alone": 0.38, "in_the_pure_crystal": 7.1}, "3 THz": {"by_the_defects": 11, "by_their_mass_alone": 3.6, "by_their_bonds_alone": 5.7, "in_the_pure_crystal": 18}, "4 THz": {"by_the_defects": 16, "by_their_mass_alone": 5.5, "by_their_bonds_alone": 3.5, "in_the_pure_crystal": 54}}}, "lowest_resonance": "none up to 4.5 THz, below which over 90% of the pure crystal's heat is carried", "the_guest's_neighbours": [{"to": "4 As", "distance_Å": 2.31, "stretching_constant_eV_per_Å2": 3.4}], "Al's_neighbours_in_the_pure_crystal": [{"to": "4 As", "distance_Å": 2.46, "stretching_constant_eV_per_Å2": 5.8}], "principal_stiffnesses_against_moving_that_atom_alone_eV_per_Å2": {"Be": [6.4, 6.4, 6.4], "Al in the pure crystal": [10.1, 10.1, 10.1]}}, "HSE06": {"mean_conductivity_at_300_K_without_free_carriers_W_per_m_K": {"pure": 99.6, "1e17 per cm³": 99.5, "1e18 per cm³": 99.2, "1e19 per cm³": 95.7, "1e20 per cm³": 75.6, "1e21 per cm³": 39.0}, "defects_per_cm3_that_lower_it_by": {"a tenth": 2.9e+19, "half": 4.9e+20}, "with_1e20_defects_per_cm3": {"fall_at_300_K_percent": 24, "added_thermal_resistivity_at_300_K_m_K_per_kW": 3.2, "conductivity_at_300_K_with_part_of_the_scattering_W_per_m_K": {"the change of mass alone": 88.3, "the change of the bonds alone": 86.2}, "other_conductivities_W_per_m_K": {"at 200 K": {"pure": 173, "with_defects": 116}, "at 400 K": {"pure": 68.3, "with_defects": 55.7}, "at 600 K": {"pure": 40.2, "with_defects": 35.5}, "with boundaries that limit free paths to 20 nm, at 300 K": {"pure": 9.58, "with_defects": 8.6}, "with boundaries that limit free paths to 100 nm, at 300 K": {"pure": 27.6, "with_defects": 22.6}, "with boundaries that limit free paths to 1000 nm, at 300 K": {"pure": 68.2, "with_defects": 51.2}}, "below_which_half_of_the_heat_is_carried_by_relaxation_times_at_300_K": {"frequency_THz": {"pure": 2.5}, "free_path_nm": {"pure": 360}}, "mean_scattering_rates_of_phonons_at_300_K_per_ns": {"0.5 THz": {"by_the_defects": 0.0013, "by_their_mass_alone": 0.0009, "by_their_bonds_alone": 0.00039, "in_the_pure_crystal": 1.1}, "1 THz": {"by_the_defects": 0.027, "by_their_mass_alone": 0.015, "by_their_bonds_alone": 0.011, "in_the_pure_crystal": 3.3}, "1.5 THz": {"by_the_defects": 0.2, "by_their_mass_alone": 0.09, "by_their_bonds_alone": 0.094, "in_the_pure_crystal": 4.5}, "2 THz": {"by_the_defects": 0.95, "by_their_mass_alone": 0.37, "by_their_bonds_alone": 0.45, "in_the_pure_crystal": 7.2}, "3 THz": {"by_the_defects": 13, "by_their_mass_alone": 3.8, "by_their_bonds_alone": 7.5, "in_the_pure_crystal": 19}, "4 THz": {"by_the_defects": 18, "by_their_mass_alone": 5.7, "by_their_bonds_alone": 4.3, "in_the_pure_crystal": 46}}}, "lowest_resonance": "none up to 4.5 THz, below which over 90% of the pure crystal's heat is carried", "the_guest's_neighbours": [{"to": "4 As", "distance_Å": 2.31, "stretching_constant_eV_per_Å2": 3.5}], "Al's_neighbours_in_the_pure_crystal": [{"to": "4 As", "distance_Å": 2.46, "stretching_constant_eV_per_Å2": 5.9}], "principal_stiffnesses_against_moving_that_atom_alone_eV_per_Å2": {"Be": [6.8, 6.8, 6.8], "Al in the pure crystal": [10.2, 10.2, 10.2]}}, "PBEsol": {"mean_conductivity_at_300_K_without_free_carriers_W_per_m_K": {"pure": 70.6, "1e17 per cm³": 70.6, "1e18 per cm³": 70.4, "1e19 per cm³": 68.7, "1e20 per cm³": 57.3, "1e21 per cm³": 31.8}, "defects_per_cm3_that_lower_it_by": {"a tenth": 4.3e+19, "half": 7.3e+20}, "with_1e20_defects_per_cm3": {"fall_at_300_K_percent": 19, "added_thermal_resistivity_at_300_K_m_K_per_kW": 3.3, "conductivity_at_300_K_with_part_of_the_scattering_W_per_m_K": {"the change of mass alone": 65.5, "the change of the bonds alone": 63.4}, "other_conductivities_W_per_m_K": {"at 200 K": {"pure": 122, "with_defects": 89.9}, "at 400 K": {"pure": 48.3, "with_defects": 41.4}, "at 600 K": {"pure": 28.2, "with_defects": 25.7}, "with boundaries that limit free paths to 20 nm, at 300 K": {"pure": 8.2, "with_defects": 7.36}, "with boundaries that limit free paths to 100 nm, at 300 K": {"pure": 21.5, "with_defects": 17.8}, "with boundaries that limit free paths to 1000 nm, at 300 K": {"pure": 47.8, "with_defects": 37.8}}, "below_which_half_of_the_heat_is_carried_by_relaxation_times_at_300_K": {"frequency_THz": {"pure": 2.1}, "free_path_nm": {"pure": 310}}, "mean_scattering_rates_of_phonons_at_300_K_per_ns": {"0.5 THz": {"by_the_defects": 0.0019, "by_their_mass_alone": 0.0011, "by_their_bonds_alone": 0.00079, "in_the_pure_crystal": 1.4}, "1 THz": {"by_the_defects": 0.044, "by_their_mass_alone": 0.02, "by_their_bonds_alone": 0.021, "in_the_pure_crystal": 3.4}, "1.5 THz": {"by_the_defects": 0.35, "by_their_mass_alone": 0.12, "by_their_bonds_alone": 0.19, "in_the_pure_crystal": 5.1}, "2 THz": {"by_the_defects": 2.4, "by_their_mass_alone": 0.65, "by_their_bonds_alone": 1.3, "in_the_pure_crystal": 14}, "3 THz": {"by_the_defects": 28, "by_their_mass_alone": 5.6, "by_their_bonds_alone": 16, "in_the_pure_crystal": 35}, "4 THz": {"by_the_defects": 28, "by_their_mass_alone": 7.3, "by_their_bonds_alone": 5.9, "in_the_pure_crystal": 43}}}, "lowest_resonance": "none up to 4.4 THz, below which over 90% of the pure crystal's heat is carried", "the_guest's_neighbours": [{"to": "4 As", "distance_Å": 2.29, "stretching_constant_eV_per_Å2": 3.7}], "Al's_neighbours_in_the_pure_crystal": [{"to": "4 As", "distance_Å": 2.46, "stretching_constant_eV_per_Å2": 5.8}], "principal_stiffnesses_against_moving_that_atom_alone_eV_per_Å2": {"Be": [6.8, 6.8, 6.8], "Al in the pure crystal": [9.6, 9.6, 9.6]}}}, "agreement": "At 300 K, 1e20 of these defects per cm³ lower the mean conductivity by 23% in r²SCAN, 24% in HSE06 and 19% in PBEsol. So the methods agree closely on the added resistivity, whose largest value is 1.08 times the smallest. Beside that of the Al that it replaces, the guest's mean stiffness is 36% lower in r²SCAN, 33% lower in HSE06 and 30% lower in PBEsol. In every method the changes of mass and of the bonds scatter about equally. None of them has a resonance in the range that was searched.", "structure": {"host": {"cell_in_Å": {"r²SCAN": {"a": 5.677}, "HSE06": {"a": 5.676}, "PBEsol": {"a": 5.682}}, "sites_in_r²SCAN": [["Al", "4a", 0.0, 0.0, 0.0], ["As", "4c", 0.25, 0.25, 0.25]], "starting_structure": "a measured one from the Crystallography Open Database"}, "the_guest's_place_in_r²SCAN_as_fractions_of_the_cell": [0.0, 0.0, 0.0], "nearby_atoms_in_r²SCAN_in_Å_from_the_guest_with_x_along_a_and_y_in_the_plane_of_a_and_b": [["Be", 0.0, 0.0, 0.0], ["As", 1.33, 1.33, 1.34], ["As", -1.33, -1.33, 1.33], ["As", -1.34, 1.33, -1.33], ["As", 1.33, -1.34, -1.33], ["Al", 2.79, 2.79, 0.03], ["Al", -2.8, -2.8, 0.03], ["Al", -2.8, 0.02, -2.79], ["Al", -0.03, 2.79, -2.79], ["Al", 2.79, 0.02, 2.8], ["Al", -0.03, -2.8, 2.8], ["Al", 2.79, -2.8, -0.02], ["Al", 0.02, -2.8, -2.79], ["Al", 2.79, -0.03, -2.79], ["Al", -2.8, 2.79, -0.02], ["Al", -2.8, -0.03, 2.8], ["Al", 0.02, 2.79, 2.8]]}, "notes": {"on all the methods": ["These values are for this defect alone, spread at random, with no clusters or precipitates. The higher concentrations may be far more than the crystal can dissolve.", "A charged defect comes with free carriers or with other defects that balance its charge, and their own scattering is left out, as is any heat that carriers conduct. For a shallow dopant, the free carriers can scatter more than the dopant does.", "The charge's pull on the ions is included only within the supercell. In 16 tests in r²SCAN, carrying it on to 11 Å by Coulomb's law typically raised the added resistivity by about 10% (from −4 to +21%), so it's probably a little low here, unless other charges screen that pull. The rates at the lowest frequencies typically rose by half, and at most nearly threefold, while some others fell. In 56 more tests it moved the lowest resonance by over 10% in about a tenth, and at most by a factor of two.", "Spin–orbit coupling is left out.", "In r²SCAN, the added resistivity at 1e20 per cm³ changes by 0.6% without the finest mesh of wavevectors, by relaxation times, and by 13% if the second neighbours' own force constants come from the strain alone.", "The pure crystal's own force constants and scattering rates were calculated once beforehand, in 100 core-hours, which the runs below leave out.", "VASP prints its BRMIX warning once in a charged cell's first, rough run, since that starts from neutral atoms' density. That one is harmless."]}, "run_times": ["r²SCAN relaxation in VASP, 2 runs (64 to 216 atoms): 259 to 671 s each on 32 vCPUs (AMD EPYC).", "r²SCAN relaxation in VASP (64 atoms): 65 s on 16 vCPUs (Intel Xeon).", "r²SCAN force constants in VASP (64 atoms): 511 s on 16 vCPUs (AMD EPYC).", "the change in the force constants, and the supercell's stability, 4 runs: 2 s each on 4 vCPUs (AMD EPYC).", "r²SCAN force constants in VASP, 2 runs (216 atoms): 1,599 to 1,981 s each on 32 vCPUs (AMD EPYC, Intel Xeon).", "the T-matrix, and the Boltzmann equation in phono3py, 3 runs: 240 to 422 s each on 16 vCPUs (AMD EPYC, Intel Xeon).", "the scattering's phase shifts, for any resonances, 3 runs: 72 to 85 s each on 16 vCPUs (Intel Xeon).", "HSE06 relaxation in VASP (64 atoms): 301 s on 16 vCPUs (AMD EPYC).", "HSE06 force constants in VASP (64 atoms): 1,020 s on 16 vCPUs (AMD EPYC).", "PBEsol relaxation in VASP (64 atoms): 50 s on 16 vCPUs (Intel Xeon).", "PBEsol force constants in VASP (64 atoms): 134 s on 16 vCPUs (AMD EPYC)."]}